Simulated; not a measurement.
{"formula": "Sr2Pd3Cu", "space_group": "P6_3/mmc", "property": "orbital make-up of the electronic states", "method": {"name": "r²SCAN, with Löwdin's projections of the states", "program": "our DFT code", "known_error": "In our tests on 61 crystals, our DFT code and VASP agreed within 0.05 eV on a centre and 1 point on a share nine times in ten, but another choice of orbitals often changes a share by 10 to 60% of itself, and typically moves a centre by 0.1 eV, or by 0.3 for an early metal's d and 0.7 for a metal's p."}, "notes": ["Our DFT code projects the states on free atoms' orbitals, made orthogonal by Löwdin's method, and our own script averages over energy, so counts and shares are approximate.", "A shell's centre is the mean energy of the middle 80% of its filled states, over all its element's atoms, and its marks are the means around their 10% and 90% points. Its count includes its share of the bonds, so a formally empty shell has one too.", "Energies are from the Fermi level, and states are counted down to −12 eV. A shell may have gaps between its marks, so its centre is a mean and needn't be a level. Weight in a distant band can pull a mark far out, and the centre too.", "Densities of states are of both spins, and are converged to about 5%, except beside narrow peaks and in dips. Those at the Fermi level are averaged over about 0.1 eV, so beside a steep edge they take in its tail.", "The empty d shell of Sr is projected on for the shares, and not for the counts.", "The d shell of Sr is wide enough to take in part of the neighbours' states, so its weight at the Fermi level can be too high."], "caution": "Some of these results are doubtful; see the notes after them.", "values": {"filled_shells": {"Pd 4d": {"electrons_per_atom": 9.6, "centre_eV": -2.76, "lower_mark_eV": -4.0, "upper_mark_eV": -1.4}, "Cu 3d": {"electrons_per_atom": 9.8, "centre_eV": -2.56, "lower_mark_eV": -3.6, "upper_mark_eV": -1.5}}, "states_at_the_fermi_level_per_eV_per_atom": 0.36, "mean_states_per_eV_per_atom_in_ranges_from_the_fermi_level": {"−1.5 to 0 eV": 0.62, "−0.3 to 0 eV": 0.33, "0 to 0.3 eV": 0.36, "0 to 1.5 eV": 0.41}, "shares_at_the_fermi_level_percent": {"Sr 4d": 31, "Pd 4d": 24, "Cu 3d": 5, "the rest": 40}, "states_at_the_fermi_level_per_eV_per_atom_of_its_element": {"Sr 4d": 0.33, "Pd 4d": 0.17, "Cu 3d": 0.11}}, "structure": {"cell": {"a": 5.625, "c": 8.732}, "sites": [["Sr", "4f", "1/3", "2/3", 0.0632], ["Pd", "6h", 0.836, 0.672, 0.25], ["Cu", "2a", 0, 0, 0]], "relaxed_in": "r²SCAN", "starting_structure": "a calculated one from the Alexandria database"}, "ground_state": {"method": "r²SCAN", "program": "our DFT code", "energy_above_hull_meV_per_atom": 24, "magnetic_order": "none"}, "notes_on_the_results": {"notes": ["Within 1.5 eV of the Fermi level the density of states, per eV and atom and averaged over about 0.1 eV, is highest (1.63) at −1.30 eV. Within 1.5 eV of the Fermi level it is lowest (0.25) at −0.70 eV.", "The rest of the states lies in shells that aren't named, such as most elements' outer s, or in no orbital, as between the atoms. At the Fermi level it is so large that the named shells are a poor description. Most metals' empty p shells aren't projected on, so their neighbours' counts and shares take in part of that weight.", "The remaining notes are on the crystal's structure and ground state.", "Another structure of this formula, one built by analogy with a form of Ca₂Pd₃Cu, in space group R-3m, lies 24 meV per atom below the crystal."]}, "run_times": {"this_property": ["Our DFT code, r²SCAN single point with density of states, 2 runs (12 atoms, 196 k-points, 1,568-point k-mesh for the density of states): 26 to 35 s each on 16 vCPUs (Intel Xeon).", "Of these, the runs added for the analysis of the shells (methods run: r²SCAN) used 9.3 vCPU-minutes.", "Of these, the runs added for the analysis of the Fermi level (methods run: r²SCAN) used 6.9 vCPU-minutes.", "A calculation may also rest on runs that weren't added for it."]}}